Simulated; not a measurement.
{"material": "CaAu5", "space_group": "F-43m (216)", "method": "Plane-wave PAW DFT in our DFT code, on a perfect, fully ordered crystal, which may really be disordered, or stable only at another pressure or temperature. The main method, r²SCAN, relaxed it at 0 K within its space group, and searched its primitive cell for a lower electronic or magnetic state. Its Fermi surface is in r²SCAN, PBEsol, LAK (the meta-GGA of Lebeda, Aschebrock and Kümmel), HSE06 and r²SCAN with spin–orbit coupling, all from that structure and any moments, with no further search. Spin–orbit coupling is left out unless it's named. The interpolated bands were cut into sheets at a row of energies, for a thermal mean at 295 K, and Chambers's formula was summed over the electrons' semiclassical orbits on them, without magnetic breakdown. Except in any section on phonons, the scattering isn't calculated. Every state is assumed to have either the same mean free path λ or the same relaxation time, whose size then cancels from the weak-field Hall coefficient. In r²SCAN with spin–orbit coupling the sheets are the program's coarser ones, since the run with the usual ones failed. The Hall tensors for assumed scattering in r²SCAN with spin–orbit coupling, at 295 K, and any bands' parts of them, come instead from further runs, in which our own code summed the weak-field limit of Chambers's formula over the sheets' triangles, with no orbits. Those sheets were cut at the usual accuracy, though in r²SCAN with spin–orbit coupling without the program's optional refinement.", "definitions": "The Hall tensor R is that of E = (R B) × J, and is negative for electrons. Its mean is a third of its trace. The Hall density is 1/|eR|, from that mean, and counts the carriers only for a single round pocket. ρλ is the resistivity times an equal path, and its mean is that of the mean conductivity. The Hall mobility is the size of the mean R over the mean resistivity, so in an anisotropic metal it mixes directions. It's left out where the anisotropy is extreme, or puts it above the mobility for every choice of axes. The ballistic conductance is per area of the named plane. x lies along a, y in the plane of a and b, and z at right angles to both.", "tests": "Our tests, as shares of a Hall tensor's largest component (or of 0.5e-10 m³/C, if that is more), for assumed scattering: in the main method, finer meshes and sheets moved about 4,000 metals' tensors at 0 K by a median 0.3%, about one in 100 by over 10%, and the worst by 56%. Our own sum over the triangles stands in for the orbits where the usual sheets failed, where ρλ differs over tenfold between directions, or where the tensors at 0 and 295 K lie very far apart. In PBEsol, VASP with BoltzTraP2 repeated 131 cells of up to 8 atoms within a median 2.5% for equal paths and 5% for equal times, though a tenth were over about 20% off, and the worst 73%. The finer settings moved the mean transverse magnetoresistance at 100 T nm by a median 0.3% of itself and up to 20%, where it's over 0.001%. HSE06's k-mesh is twice as coarse as the others', and neither it nor the phonons' meshes were tested.", "lab_check": "Our Hall coefficients missed their lab check, which was fixed beforehand for equal paths. In 15 nonmagnetic compounds at room temperature, two of them silicides and none an aluminide, the main method's differed from the measured ones by a median 59%, with one sign wrong, and 5 of 14 elements' signs were wrong too. For equal times the compounds' differed by 57%, with no sign wrong. With the phonons' own scattering they differed by 39%, with no sign wrong, in the 14 that gave a value. Most of the measurements are of films or were read off figures, and three doubtful ones were left out. Other studies of three of our worst misses, which we looked for only afterwards, differ from those used by up to tenfold and lie nearer to ours, so these figures may overstate our errors up to twofold.", "series": ["The Au–Ca system: Hall coefficients"], "with_the_phonons'_scattering": "Its phonons weren't calculated, so its stability is unchecked too.", "Hall_coefficient_at_295_K_for_assumed_scattering_1e-10_m3_C": {"r²SCAN": {"equal_mean_free_paths": -1.21, "equal_relaxation_times": -4.86}, "PBEsol": {"equal_mean_free_paths": -1.31, "equal_relaxation_times": -4.92}, "LAK": {"equal_mean_free_paths": -0.798, "equal_relaxation_times": -4.4}, "HSE06": {"equal_mean_free_paths": -1.25, "equal_relaxation_times": -5.22}, "r²SCAN with spin–orbit coupling": {"equal_mean_free_paths": -1.92, "equal_relaxation_times": -5.48}}, "its_mean_for_equal_paths": {"sign": "All 5 methods with a value have it negative, though they share that assumption.", "range_across_methods_1e-10_m3_C": 1.12, "as_percent_of_their_mean_size": 86.0}, "from_that_mean": {"r²SCAN": {"sign": "as of electrons", "Hall_density_1e22_per_cm3": 5.16, "Hall_density_per_atom": 1.02, "Hall_mobility_for_each_nm_of_path_cm2_V_s": 0.608}, "PBEsol": {"sign": "as of electrons", "Hall_density_1e22_per_cm3": 4.76, "Hall_density_per_atom": 0.939, "Hall_mobility_for_each_nm_of_path_cm2_V_s": 0.659}, "LAK": {"sign": "as of electrons", "Hall_density_1e22_per_cm3": 7.82, "Hall_density_per_atom": 1.54, "Hall_mobility_for_each_nm_of_path_cm2_V_s": 0.397}, "HSE06": {"sign": "as of electrons", "Hall_density_1e22_per_cm3": 4.98, "Hall_density_per_atom": 0.984, "Hall_mobility_for_each_nm_of_path_cm2_V_s": 0.636}, "r²SCAN with spin–orbit coupling": {"sign": "as of electrons", "Hall_density_1e22_per_cm3": 3.26, "Hall_density_per_atom": 0.643, "Hall_mobility_for_each_nm_of_path_cm2_V_s": 0.962}}, "by_band_in_r²SCAN_for_equal_paths": {"about": "The bands near the Fermi level, upwards in energy, but for those with next to no part. Two that a screw axis sticks together on a face of the zone count as one.", "bands": [{"percent_of_the_conductivity": 4.7, "part_of_the_mean_Hall_coefficient_1e-10_m3_C": 0.98}, {"percent_of_the_conductivity": 95.2, "part_of_the_mean_Hall_coefficient_1e-10_m3_C": -2.18}, {"percent_of_the_conductivity": 0.0, "part_of_the_mean_Hall_coefficient_1e-10_m3_C": -0.009}]}, "magnetoresistance": {"about": "The rise of the resistivity in a field, in % and to no finer than 0.001, for equal paths. It depends only on the field times the path. A mean is over fields and currents along x, y and z. These values have no lab check.", "transverse_mean": {"r²SCAN": {"100 T nm": 1.9, "1000 T nm": 44.0}, "PBEsol": {"100 T nm": 1.8, "1000 T nm": 43.0}, "LAK": {"100 T nm": 1.9, "1000 T nm": 45.0}, "HSE06": {"100 T nm": 2.0, "1000 T nm": 43.0}, "r²SCAN with spin–orbit coupling": {"100 T nm": 1.8, "1000 T nm": 41.0}}, "longitudinal_mean": {"r²SCAN": {"100 T nm": 1.3, "1000 T nm": 29.0}, "PBEsol": {"100 T nm": 1.2, "1000 T nm": 29.0}, "LAK": {"100 T nm": 1.4, "1000 T nm": 30.0}, "HSE06": {"100 T nm": 1.4, "1000 T nm": 29.0}, "r²SCAN with spin–orbit coupling": {"100 T nm": 1.2, "1000 T nm": 28.0}}}, "Fermi_surface": {"r²SCAN": {"rho_lambda_1e-16_ohm_m2": 19.9, "mean_speed_1e5_m_s": 8.29, "ballistic_conductance_1e15_S_m2": {"(001)": 0.375, "(110)": 0.379, "(111)": 0.381}}, "PBEsol": {"rho_lambda_1e-16_ohm_m2": 19.9, "mean_speed_1e5_m_s": 7.81, "ballistic_conductance_1e15_S_m2": {"(001)": 0.374, "(110)": 0.378, "(111)": 0.381}}, "LAK": {"rho_lambda_1e-16_ohm_m2": 20.1, "mean_speed_1e5_m_s": 8.42, "ballistic_conductance_1e15_S_m2": {"(001)": 0.371, "(110)": 0.374, "(111)": 0.376}}, "HSE06": {"rho_lambda_1e-16_ohm_m2": 19.7, "mean_speed_1e5_m_s": 9.39, "ballistic_conductance_1e15_S_m2": {"(001)": 0.38, "(110)": 0.383, "(111)": 0.384}}, "r²SCAN with spin–orbit coupling": {"rho_lambda_1e-16_ohm_m2": 19.9, "mean_speed_1e5_m_s": 7.7, "ballistic_conductance_1e15_S_m2": {"(001)": 0.373, "(110)": 0.378, "(111)": 0.38}}}, "at_0_K": {"Hall_coefficient_1e-10_m3_C": {"r²SCAN": {"equal_mean_free_paths": -1.17, "equal_relaxation_times": -4.82}}, "largest_change_of_a_component_with_finer_meshes_and_sheets_in_r²SCAN": {"equal_mean_free_paths": {"1e-10_m3_C": 0.013, "percent_of_the_largest_component": 1.1}, "equal_relaxation_times": {"1e-10_m3_C": 0.005, "percent_of_the_largest_component": 0.1}}}, "copper_calculated_likewise": {"Hall_coefficient_at_295_K_1e-10_m3_C": {"with_the_phonons'_scattering": {"r²SCAN": -0.399, "PBEsol": -0.389, "RPBE": -0.477}, "equal_mean_free_paths": {"r²SCAN": -0.357, "PBEsol": -0.358, "LAK": -0.35, "HSE06": -0.375}, "equal_relaxation_times": {"r²SCAN": -0.452, "PBEsol": -0.453, "LAK": -0.444, "HSE06": -0.472}}, "transverse_magnetoresistance_at_100_T_nm_percent": {"r²SCAN": 0.027, "PBEsol": 0.027, "LAK": 0.027, "HSE06": 0.028}}, "structure_in_r²SCAN": {"conventional_cell": {"lengths_A": [7.7961, 7.7961, 7.7961], "angles_deg": [90.0, 90.0, 90.0]}, "primitive_vectors_A": [[0.0, 3.8981, 3.8981], [3.8981, 0.0, 3.8981], [3.8981, 3.8981, 0.0]], "fractional_sites": [["Ca", 0.0, 0.0, 0.0], ["Au", 0.25, 0.25, 0.25], ["Au", 0.6247, 0.6247, 0.6247], ["Au", 0.6247, 0.6247, 0.1259], ["Au", 0.6247, 0.1259, 0.6247], ["Au", 0.1259, 0.6247, 0.6247]]}, "run_times": ["r²SCAN relaxation of the crystal, with a search for lower electronic states, in our DFT code (6 atoms): 73 s on 32 vCPUs (Intel Xeon).", "r²SCAN Fermi sheets at 295 K, with their orbits in a magnetic field, in our DFT code (6 atoms): 221 s on 16 vCPUs (Intel Xeon).", "r²SCAN Fermi sheets at 0 K, with their orbits in a magnetic field, in our DFT code, 2 runs (6 atoms): 27 to 33 s each on 16 vCPUs (AMD EPYC, Intel Xeon).", "PBEsol Fermi sheets at 295 K, with their orbits in a magnetic field, in our DFT code (6 atoms): 65 s on 16 vCPUs (AMD EPYC).", "LAK Fermi sheets at 295 K, with their orbits in a magnetic field, in our DFT code (6 atoms): 173 s on 16 vCPUs (Intel Xeon).", "HSE06 Fermi sheets at 295 K, with their orbits in a magnetic field, in our DFT code (6 atoms): 108 s on 16 vCPUs (AMD EPYC).", "r²SCAN with spin–orbit coupling Fermi sheets at 295 K, with their orbits in a magnetic field, in our DFT code, in which at least one calculation stopped for want of memory: 142 s on 16 vCPUs (Intel Xeon).", "r²SCAN with spin–orbit coupling Fermi sheets at 295 K, with their orbits in a magnetic field, in our DFT code (6 atoms): 56 s on 16 vCPUs (Intel Xeon).", "r²SCAN with spin–orbit coupling Fermi sheets at 295 K, for the sum over their triangles, in our DFT code (6 atoms): 79 s on 16 vCPUs (Intel Xeon)."]}